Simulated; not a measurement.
{"formula": "YAsSe", "space_group": "Pnma", "property": "core-level shift in X-ray photoemission", "of": {"line": "Y 3d", "reference": "yttrium, in space group 194"}, "method": {"name": "r²SCAN without spin–orbit coupling, with a core electron lifted to the Fermi level on one atom in a supercell of 96 atoms, and the valence electrons relaxed (ΔSCF). Our own script subtracts the reference crystal's result", "program": "VASP 6.6.1", "known_error": "In our tests on 43 lines of metals it missed the measured shifts by 0.3 eV on average, and Pd's and Pt's in intermetallics were about 0.6 too high."}, "notes": ["A positive shift is a higher binding energy than the reference's. The initial-state part is from the level's depth in the ground state, and the screening part is positive where the hole is screened less well than in the reference. Satellites, vibrations and surfaces are left out.", "The level's depth is from the crystal's own cell, and the screening part from two runs of the supercell with the same settings, with the hole and without. There the hole's atom is a species of its own, and the others may have softer PAW files.", "The reference was calculated at its measured structure."], "caution": "Some of these results are doubtful; see the notes after them.", "values": {"binding_energy_from_the_fermi_level_eV": 156.74, "binding_energy_shift_eV": 0.94, "initial_state_part_eV": 0.03, "screening_part_eV": 0.91, "counted_from": "the Fermi level", "reference_counted_from": "the Fermi level"}, "structure": {"cell": {"a": 17.545, "b": 3.896, "c": 3.943}, "sites": [["Y", "4c", 0.1398, 0.25, 0.2339], ["As", "4c", 0.0019, 0.25, 0.711], ["Se", "4c", 0.3126, 0.25, 0.2363]], "relaxed_in": "r²SCAN", "starting_structure": "a calculated one from the Materials Project"}, "ground_state": {"method": "r²SCAN", "program": "our DFT code", "energy_above_hull_meV_per_atom": 0, "magnetic_order": "none"}, "notes_on_the_results": {"notes": ["The supercell has few carriers with which to screen the hole, and its Fermi level rises by 0.3 eV, so the energy may be too high by up to that much.", "Its levels on this mesh of k-points leave a gap of 0.4 eV, in whose middle the Fermi level is taken to lie.", "The remaining notes are on the crystal's structure and ground state.", "The ground state's bands, in r²SCAN, touch or overlap only slightly, and that functional can close a real gap."]}, "run_times": {"this_property": ["VASP, r²SCAN ground state with its core levels, 2 runs: 54 s (2 atoms, 3,888 k-points) and 2.5 min (12 atoms, 324 k-points) on 16 vCPUs (Intel Xeon).", "VASP, r²SCAN ΔSCF core-level binding energy from a ground state and a core-hole run, 2 runs: 9.4 min (36 atoms, 3×3×3 k-mesh) and 37 min (96 atoms, 16 k-points) on 16 vCPUs (AMD EPYC).", "Together these used 13 vCPU-hours.", "Its runs, timed or not, include those on its reference."]}}